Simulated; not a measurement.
{"formula": "CaSO3", "space_group": "P2_1/c", "property": "electric field gradients and quadrupole couplings", "method": {"name": "r²SCAN", "program": "dft", "known_error": "In our tests on 74 crystals, 83 quadrupole couplings of various elements lay typically 10% from the measured ones, and within 25% four times in five, though small ones can be far off."}, "notes": ["The gradients are for atoms at rest. Vzz is the tensor's principal value of largest size. A coupling is the size of eQVzz/h, for the isotope's tabulated quadrupole moment Q (Stone, IAEA, INDC(NDS)-0833, 2021). A site's number counts its element's sites in the structure's order.", "The remaining notes are on the crystal's structure and ground state.", "The gap in r²SCAN is typically 20 to 30% too narrow, by our tests."], "structure": {"cell": {"a": 6.21, "b": 6.678, "c": 7.977, "beta": 127.73}, "sites": [["Ca", "4e", 0.165, 0.1425, 0.3781], ["S", "4e", 0.3411, 0.665, 0.5967], ["O", "4e", 0.0991, 0.685, 0.9876], ["O", "4e", 0.2158, 0.0105, 0.9424], ["O", "4e", 0.383, 0.5957, 0.7973]], "relaxed_in": "r²SCAN", "starting_structure": "a guess, made by putting other elements into another crystal's structure, and relaxing or resizing it with learned potentials"}, "values": {"sites": {"Ca": {"Vzz_1e21_V_per_m2": -1.96, "asymmetry": 0.74, "isotope": "43Ca", "quadrupole_coupling_size_MHz": 1.93, "highest_NQR_line_MHz": 0.39}, "S": {"Vzz_1e21_V_per_m2": -20.9, "asymmetry": 0.03, "isotope": "33S", "quadrupole_coupling_size_MHz": 35.1, "highest_NQR_line_MHz": 17.6}, "O1": {"Vzz_1e21_V_per_m2": 12.5, "asymmetry": 0.12, "Vzz_axis": "towards a neighbouring S", "isotope": "17O", "quadrupole_coupling_size_MHz": 7.73, "highest_NQR_line_MHz": 2.31}, "O2": {"Vzz_1e21_V_per_m2": 12.7, "asymmetry": 0.25, "Vzz_axis": "towards a neighbouring S", "isotope": "17O", "quadrupole_coupling_size_MHz": 7.86, "highest_NQR_line_MHz": 2.33}, "O3": {"Vzz_1e21_V_per_m2": 12.2, "asymmetry": 0.07, "Vzz_axis": "towards a neighbouring S", "isotope": "17O", "quadrupole_coupling_size_MHz": 7.55, "highest_NQR_line_MHz": 2.26}}}, "ground_state": {"method": "r²SCAN", "program": "dft", "energy_above_hull_meV_per_atom": 85, "magnetic_order": "none"}, "notes_on_the_results": {"notes": ["By Löwdin's projections, O1's p orbital along the axis of Vzz holds 1.43 electrons, and the two across it 1.79 each on average; O2's p orbital along the axis of Vzz holds 1.43 electrons, and the two across it 1.79 each on average; O3's p orbital along the axis of Vzz holds 1.44 electrons, and the two across it 1.78 each on average. These counts move charge from anions to cations, so they compare only between sites with like neighbours, and to about 0.03 electron. In our tests such counts followed large changes of a gradient, but not always those of about 10%."]}, "run_times": {"this_property": ["r²SCAN single point with electric field gradients (20 atoms, 150 k-points): 9 s on 16 vCPUs (AMD EPYC).", "r²SCAN single point (20 atoms, 150 k-points): 11 s on 16 vCPUs (AMD EPYC).", "Together these used 5.3 vCPU-minutes."]}}